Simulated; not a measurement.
{"formula": "Nb2WSeS5", "space_group": "Cm", "property": "Bader charges", "method": {"name": "r²SCAN+rVV10, with Bader's analysis of the density", "program": "our DFT code", "known_error": "In our tests on over 100 crystals, our DFT code's and VASP's mean charges of an element differed by 0.01 e in the median, and by about 0.3 e at most, in perchlorates, where our DFT code's match a calculation with all the electrons."}, "notes": ["A Bader charge is not an oxidation state: in a salt it's usually smaller, and in an alloy it also counts how the atoms share the space.", "Our own script averages the atoms' charges, and gives any maximum of the density on a bond between two like atoms of a non-metal or metalloid to those atoms.", "Electrons between the atoms, as in an electride, count as an atom's unless the density has a maximum there.", "The values leave out spin–orbit coupling."], "structure": {"cell": {"a": 5.739, "b": 9.914, "c": 6.439, "beta": 106.83}, "sites": [["Nb", "4b", 0, 0.1681, 0], ["W", "2a", 0.4927, 0, 0.9992], ["Se", "2a", 0.7335, 0, 0.723], ["S", "2a", 0.9011, 0, 0.2434], ["S", "4b", 0.2527, 0.1631, 0.7492], ["S", "4b", 0.4163, 0.163, 0.2508]], "relaxed_in": "r²SCAN+rVV10", "starting_structure": "a calculated one, made by putting other elements into a structure from the Materials Project or the Crystallography Open Database and relaxing it with the learned potential PET-OMat"}, "values": {"mean_charges_e": {"Nb": 1.69, "W": 1.42, "Se": -0.62, "S": -0.83}, "mean_basin_volumes_Å3": {"Nb": 12.5, "W": 13.7, "Se": 24.4, "S": 22.5}}, "ground_state": {"method": "r²SCAN+rVV10", "program": "our DFT code", "energy_above_hull_meV_per_atom": 31, "magnetic_order": "none"}, "run_times": {"this_property": ["Our DFT code, r²SCAN+rVV10 single point with Bader charges (9 atoms, 567 k-points): 21 s on 16 vCPUs (AMD EPYC)."]}}